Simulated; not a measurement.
{"formula": "La3In4", "space_group": "Immm", "property": "relaxed structure and formation energy", "method": {"name": "r²SCAN", "program": "dft", "known_error": "On alloys and other crystals with few anions or none in our tests, it missed measured formation enthalpies by 0.05 eV per atom and volumes by 1.5% on average. Its competing phases and elements may have used any of our builds. Put on one zero, their energies agreed within 0.13 meV per atom in nine of ten, but about one magnetic run in fifty ended in another state."}, "notes": ["The hull is built from a list of measured and predicted phases of these elements, in the same method. Most of those were relaxed by a learned potential and then loosely by DFT, which in a few left the potential's cell as it was.", "The states at the Fermi level are averaged over about 0.1 eV.", "A label such as La1 counts that element's sites, in the structure's order.", "The formation energy is relative to double hcp La and tetragonal In.", "Our list of phases has no other structure of this formula, so none was compared."], "caution": "Some of these results are doubtful; see the notes after them.", "structure": {"cell": {"a": 4.655, "b": 4.643, "c": 20.653}, "sites": [["La", "2a", 0, 0, 0], ["La", "4j", 0.5, 0, 0.3126], ["In", "4i", 0, 0, 0.4331], ["In", "4j", 0.5, 0, 0.1462]], "relaxed_in": "r²SCAN", "before_relaxation": {"source": "a calculated one from the Alexandria database", "space_group": "Immm", "cell": {"a": 3.911, "b": 4.983, "c": 21.71}, "sites": [["La", "2a", 0, 0, 0], ["La", "4j", 0.5, 0, 0.3037], ["In", "4i", 0, 0, 0.4331], ["In", "4j", 0.5, 0, 0.1433]]}}, "values": {"formation_energy_eV_per_atom": -0.638, "energy_above_hull_meV_per_atom": 37, "cohesive_energy_eV_per_atom": 3.69, "band_gap_eV": 0.0, "states_at_fermi_level_per_eV_per_atom": 0.65, "unenhanced_sommerfeld_coefficient_mJ_per_K2_per_mol_of_atoms": 1.53, "density_g_per_cm3": 6.52, "volume_Å3_per_atom": 31.88, "magnetic_order": "ferromagnetic", "kind_of_order_is_decided_in_this_method": false, "net_moment_μB_per_formula_unit": 0.83, "dimensions_of_bonding": 3, "is_polar": false, "nearest_neighbours_Å": {"In–In": 2.76, "La–In": 3.4}, "neighbours": {"La1": "12 In (8 at 3.57 and 4 at 3.81 Å)", "La2": "7 In (4 at 3.40, 2 at 3.41 and 1 at 3.44 Å) and 4 La at 4.18 Å", "In1": "3 In (1 at 2.76 and 2 at 2.84 Å) and 6 La (2 at 3.41 and 4 at 3.57 Å)", "In2": "2 In at 2.84 Å (110° apart) and 7 La (4 at 3.40, 1 at 3.44 and 2 at 3.81 Å)"}, "lowest_mixture_of_other_formulas": [{"formula": "La3In5", "space_group": "Cmcm", "share_of_atoms": 0.571, "formation_energy_eV_per_atom": -0.686, "structure_is_by_analogy": true}, {"formula": "LaIn", "space_group": "I4/mmm", "share_of_atoms": 0.429, "formation_energy_eV_per_atom": -0.66, "structure_is_from": "our own calculations"}], "energy_above_that_mixture_meV_per_atom": 37}, "notes_on_the_results": {"notes": ["DFT reaches this structure both by itself and after a learned potential has taken the relaxation's first steps. No distortion of lower symmetry was looked for, except any that an order of spins or orbitals brings, so the crystal may be unstable against one.", "Another state ties with parallel spins, which are shown by convention.", "The crystal's relaxation moved far from the starting structure.", "The magnetic order is undecided, since the lowest states are too close to rank with confidence. DFT often gives a metal weak moments that the real one lacks, so this one's may not be real."]}, "run_times": {"relaxation_and_ground_state": ["The learned potential PET-MAD, first guess at the structure, which DFT may not use (7 atoms): 8 s on 4 vCPUs (AMD EPYC).", "r²SCAN single point, 8 runs (7 atoms): from 12 s (200 k-points, light settings) to 42 s (200 k-points, spin-polarised, light settings) on 4 vCPUs (AMD EPYC), summing to 3.3 min.", "r²SCAN single point, 15 runs (spin-polarised): from 9 s (14 atoms, 100 k-points, light settings) to 2.3 min (28 atoms, 100 k-points, light settings) on 16 vCPUs (AMD EPYC), summing to 6.7 min.", "r²SCAN relaxation, 4 runs (7 atoms, spin-polarised): from 11 s (160 k-points, 2 steps) to 42 s (200 k-points, 12 steps) on 16 vCPUs (AMD EPYC), summing to 89 s.", "r²SCAN single point with band energies (7 atoms, 432 k-points, bands at 220 k-points, spin-polarised): 34 s on 16 vCPUs (AMD EPYC).", "Together these used 2.6 vCPU-hours."]}}